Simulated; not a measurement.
{"formula": "Ca2Ru2BP2", "space_group": "C2/m", "property": "electric field gradients and quadrupole couplings", "method": {"name": "r²SCAN", "program": "dft", "known_error": "In our tests on 74 crystals, 83 quadrupole couplings of various elements lay typically 10% from the measured ones, and within 25% four times in five, though small ones can be far off."}, "notes": ["The gradients are for atoms at rest. Vzz is the tensor's principal value of largest size. A coupling is the size of eQVzz/h, for the isotope's tabulated quadrupole moment Q (Stone, IAEA, INDC(NDS)-0833, 2021)."], "caution": "Some of these results are doubtful; see the notes after them.", "values": {"sites": {"Ca": {"Vzz_1e21_V_per_m2": 1.52, "asymmetry": 0.25, "isotope": "43Ca", "quadrupole_coupling_size_MHz": 1.5, "highest_NQR_line_MHz": 0.32}, "Ru": {"Vzz_1e21_V_per_m2": 4.66, "asymmetry": 0.09, "isotope": "101Ru", "quadrupole_coupling_size_MHz": 51.8, "highest_NQR_line_MHz": 15.5}, "B": {"Vzz_1e21_V_per_m2": -2.03, "asymmetry": 0.29, "Vzz_axis": "towards a neighbouring Ru", "isotope": "11B", "quadrupole_coupling_size_MHz": 1.99, "highest_NQR_line_MHz": 1.01}, "P": {"Vzz_1e21_V_per_m2": 3.76, "asymmetry": 0.09}}}, "structure": {"cell": {"a": 11.123, "b": 4.001, "c": 6.9, "beta": 125.93}, "sites": [["Ca", "4i", 0.435, 0, 0.6833], ["Ru", "4i", 0.1982, 0, 0.0821], ["B", "2a", 0, 0, 0], ["P", "4i", 0.1869, 0, 0.7328]], "relaxed_in": "r²SCAN", "starting_structure": "a calculated one from the Alexandria database"}, "ground_state": {"method": "r²SCAN", "program": "dft", "energy_above_hull_meV_per_atom": 53, "magnetic_order": "none"}, "notes_on_the_results": {"notes": ["By Löwdin's projections, B's p orbital along the axis of Vzz holds 0.88 electrons, and the two across it 0.78 each on average. These counts move charge from anions to cations, so they compare only between sites with like neighbours, and to about 0.03 electron. In our tests an imbalance of under 0.2 electron followed the gradient poorly.", "At Ca, Ru and P, a coarser mesh of k-points may change the gradient by up to a quarter, or by 0.04 × 10²¹ V/m² where it is small."]}, "run_times": {"this_property": ["r²SCAN single point with electric field gradients, 2 runs (7 atoms): 10 s (1,536 k-points) and 22 s (3,200 k-points) on 16 vCPUs (AMD EPYC).", "r²SCAN single point (7 atoms, 672 k-points): 26 s on 4 vCPUs (AMD EPYC).", "Together these used 10 vCPU-minutes."]}}